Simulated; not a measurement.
{"material": "amorphous SiO₂/largely crystalline HfO₂ with an oxide layer of 50% Al and 50% Ho, at 10.9×10¹⁴ cations/cm²", "family": "thinner and thicker dipole layers between amorphous silica and largely crystalline hafnia", "design": {"dopant": "Al", "codopant": "Ho", "share": 50, "cations": 12}, "added_cations_1e14_per_cm2": {"Al": 5.44, "Ho": 5.44}, "method": "Learned potentials made this structure. NEP89 quenched the two films, and PET-MAD relaxed them, and then, with every mass set to 25 u, melted the middle of the stack at 5000 K, held it at 3200 K for 4.5 ps, cooled it to 1400 K in 9 ps and then to 100 K, and relaxed it. r²SCAN in our DFT code at 500 eV (PAW, Γ point, dipole correction) then relaxed it for up to 12 steps, towards 0.12 eV/Å. Atoms tagged 0 stayed where the potentials put them, and those tagged 2 moved as one body. The undoped stacks' and crystalline oxides' values were calculated beforehand in our DFT code, with the same PAW files. A threshold shift is the vacuum step of a blank, which is the same stack with a layer of HfO₂, less this stack's. The learned potential is poor for open 4f shells, so it melted Y in place of Ho, and only the DFT relaxation tells the two apart. There Ho is trivalent, with its 4f electrons held in the core, so their levels are left out of the gap. The blank's layer has as many cations as this one. What HSE06 adds to the blank is taken from a blank with eight. No cell was tested for whether bonds still join the silica to the hafnia.", "check_against_measurements": "At this dose the method failed its check. With La, Al and Y, mean shifts from the blank were 0.37 V off, where predicting no shift gives 0.29, though the three came out in the measured order. From the stack with no layer, which wasn't the check's zero, they were 0.20 V off. The measured values were interpolated or scaled from other doses, and the other elements and quantities are unchecked at this one. Measured with Al alone, in other stacks: +40 mV for each 10¹⁴/cm² (Suarez-Segovia et al., IEEE Electron Device Letters), and +0.12 V for 0.56 nm of its oxide (Zheng et al., IEEE Transactions on Electron Devices, 2022). No measured shift was compared for Ho.", "limits": "There is no silicon channel, gate metal or fixed charge, and the layer was put at the interface by hand. The potentials have no explicit long-range electrostatics. PET-MAD's energies favour large dipoles more than r²SCAN's do, so it probably exaggerates differences between layers. The slab's free faces can set its gap. The melt's height is fixed by an assumed volume for each oxide, which the added thickness mostly repeats.", "note": "This is one small glass. Its step scatters from glass to glass by 0.6 to 1.2 V, depending on the layer, so only the mean of many is a prediction. A state's shares are as our DFT code divides it among the atoms, and another division would give other shares.", "caution": "Some of these results are doubtful; see the notes after them.", "zero_of_the_shifts": "The blank only adds HfO₂ to HfO₂, which should shift nothing, yet its vacuum step lies 0.41 ± 0.05 V from that of the stack with no layer, for an unknown cause. So the zero of these shifts is unsure by about that much, and those from the blank were mostly more negative than the measured ones. This layer's mean shift is negative from the blank and positive from the stack with no layer, so the calculation doesn't show which way it moves a threshold.", "threshold_shift_of_all_cells_V": {"mean": -0.282, "standard_error": 0.087, "cells": 128, "mean_from_the_stack_with_no_layer": 0.128}, "r2SCAN": {"vacuum_step_hafnia_less_silica_eV": -0.507, "slab_gap_eV": 3.974, "highest_filled_state_shares": {"O": 0.94, "Si": 0.01, "Hf": 0.0, "Al": 0.03, "Ho": 0.01}, "lowest_empty_state_shares": {"O": 0.5, "Si": 0.03, "Hf": 0.36, "Al": 0.07, "Ho": 0.03}, "threshold_shift_V": -0.55, "largest_force_left_eV_per_angstrom": 0.206, "dopants": {"Al": {"effective_coordination_number": 3.75, "oxygen_bond_angstrom": 1.763, "share_of_its_oxygens_on_Si": 0.28, "share_of_its_oxygens_on_Hf": 0.5}, "Ho": {"effective_coordination_number": 5.42, "oxygen_bond_angstrom": 2.275, "share_of_its_oxygens_on_Si": 0.17, "share_of_its_oxygens_on_Hf": 0.67}}, "Si_O_Si_bridges": 44, "oxygens_on_one_Si": 8, "O_O_bonds": 0}, "structure_from_the_learned_potentials": {"cell_angstrom": [10.5, 10.5, 30.0], "elements": "O Si O O Si O O O Si O O O Si Si O O Si O O Si Si Si O O O O O O O Si Si O O Si O Si Si O Si O O O O O O O Si O O Si O Si O Si O Si O O O Si O O O Si O O Si Si O O O O O O Hf O O Hf O Hf O Hf O O Hf O O O O O O Hf O O Hf Hf O O Hf O Hf O O O O O O Hf Hf Hf O Hf O Hf Hf O Hf O O O O Hf O O O Hf Hf O O Hf O O O Hf O O Hf O O O Hf O O O O Al O Al Ho O O O O O Al O O O Al Ho O O O Ho Ho Ho O O O Al Ho Al O O", "tags": "111010011110011110000000011011011100110100001000111110100110100100001011222122221211212122112121111122112111112221121122112212211222121112221221111111111111111111111111111111", "positions_angstrom": [[1.314, 7.42, 13.478], [1.566, 7.202, 15.102], [5.965, 6.15, 9.245], [5.727, 4.44, 7.427], [4.617, 8.912, 11.514], [9.86, 3.636, 6.027], [4.069, 10.345, 7.765], [9.432, 6.232, 11.967], [10.488, 10.499, 11.249], [6.75, 3.797, 9.772], [6.897, 3.079, 13.739], [3.89, 1.062, 5.423], [5.192, 7.603, 6.211], [6.193, 2.404, 10.353], [0.68, 5.018, 10.302], [3.146, 5.888, 9.37], [1.54, 6.204, 9.516], [2.062, 2.992, 5.776], [9.553, 6.292, 6.185], [6.739, 4.906, 8.584], [4.602, 10.347, 6.22], [10.162, 10.208, 6.653], [0.714, 2.523, 7.963], [4.682, 3.587, 5.339], [3.867, 2.398, 7.682], [0.022, 6.95, 15.614], [1.011, 9.59, 12.068], [0.279, 1.008, 5.855], [9.066, 2.282, 9.627], [8.498, 8.633, 9.525], [3.622, 2.554, 6.062], [1.439, 7.42, 10.644], [2.715, 2.025, 12.581], [7.926, 6.876, 12.059], [6.201, 0.14, 6.388], [4.479, 6.776, 9.055], [1.767, 8.145, 12.106], [0.71, 1.04, 10.236], [4.22, 1.172, 8.707], [3.222, 1.414, 9.934], [7.399, 4.626, 5.451], [4.439, 8.884, 5.513], [8.222, 4.952, 7.898], [5.248, 6.187, 5.416], [5.751, 1.361, 9.215], [1.017, 6.368, 7.892], [5.783, 4.693, 5.834], [9.318, 7.638, 8.52], [3.342, 8.333, 12.332], [10.331, 4.914, 11.704], [4.435, 0.042, 11.589], [3.724, 1.512, 11.494], [7.213, 0.039, 14.633], [8.778, 4.847, 6.351], [9.42, 9.568, 10.471], [7.301, 9.563, 6.89], [8.658, 9.953, 6.112], [0.586, 4.574, 13.072], [5.995, 8.715, 12.304], [10.303, 7.266, 7.276], [4.808, 1.31, 15.122], [10.142, 0.188, 8.207], [4.367, 7.405, 7.581], [8.833, 2.193, 11.247], [7.586, 9.566, 8.493], [0.325, 8.695, 6.622], [10.347, 1.604, 8.974], [0.586, 2.57, 6.348], [9.194, 3.679, 11.783], [6.732, 8.081, 6.488], [7.77, 7.687, 10.647], [4.55, 8.092, 10.09], [8.721, 9.347, 22.647], [5.221, 6.624, 22.846], [1.722, 8.099, 24.232], [8.075, 7.743, 16.571], [3.463, 1.703, 24.656], [10.468, 0.262, 23.126], [5.214, 4.095, 22.649], [10.468, 5.511, 23.133], [2.194, 8.447, 15.956], [5.223, 8.098, 24.236], [3.296, 0.174, 21.012], [0.639, 8.618, 19.0], [6.969, 0.26, 23.133], [1.661, 0.672, 19.032], [6.967, 1.7, 24.661], [5.766, 8.094, 20.111], [10.471, 9.394, 24.599], [1.719, 6.624, 22.844], [8.16, 7.862, 13.492], [8.848, 1.196, 20.177], [1.718, 1.375, 22.84], [2.915, 5.763, 18.128], [8.715, 2.847, 24.237], [9.59, 7.717, 18.141], [0.023, 5.844, 18.443], [2.912, 3.434, 16.026], [7.543, 8.623, 20.6], [2.587, 7.383, 20.337], [1.716, 2.846, 24.233], [6.974, 9.394, 24.609], [10.238, 3.251, 15.77], [5.97, 10.319, 17.71], [3.471, 6.954, 24.656], [7.107, 0.2, 20.916], [2.754, 0.521, 16.513], [6.312, 6.63, 16.124], [1.457, 9.83, 17.412], [5.177, 4.013, 20.594], [10.468, 1.699, 24.657], [3.469, 5.511, 23.131], [8.72, 6.625, 22.845], [1.612, 5.529, 19.768], [2.02, 9.255, 20.343], [8.718, 1.377, 22.844], [1.907, 1.951, 20.514], [9.393, 3.063, 20.262], [3.473, 9.396, 24.607], [10.472, 6.952, 24.66], [1.42, 3.541, 19.389], [8.697, 4.974, 20.262], [5.226, 9.345, 22.651], [5.219, 1.373, 22.847], [6.468, 2.614, 19.638], [8.722, 8.098, 24.234], [6.968, 5.51, 23.134], [0.009, 5.56, 21.044], [3.591, 5.288, 20.857], [3.468, 0.261, 23.13], [6.959, 4.142, 24.61], [1.725, 9.346, 22.646], [8.448, 9.446, 19.055], [5.215, 2.848, 24.235], [5.42, 5.126, 18.941], [0.075, 0.475, 21.006], [4.349, 6.947, 19.251], [8.71, 4.097, 22.652], [6.973, 6.95, 24.661], [1.716, 4.095, 22.65], [6.343, 3.519, 17.736], [10.461, 4.142, 24.606], [3.464, 4.146, 24.607], [8.13, 4.449, 18.295], [5.745, 8.14, 14.986], [5.908, 4.305, 12.914], [3.802, 2.522, 20.471], [8.905, 7.147, 15.059], [8.038, 0.03, 16.976], [5.103, 7.453, 17.428], [3.277, 9.133, 18.585], [9.615, 1.077, 12.141], [8.52, 7.045, 19.759], [7.953, 5.659, 15.093], [6.461, 1.697, 14.822], [5.272, 4.891, 16.372], [7.24, 2.295, 16.329], [4.684, 2.317, 17.813], [6.746, 9.042, 13.82], [4.458, 9.412, 16.478], [9.144, 1.424, 18.252], [10.076, 9.484, 16.832], [6.892, 5.67, 12.338], [8.991, 3.891, 14.322], [10.105, 3.424, 17.842], [2.519, 3.81, 13.862], [6.915, 5.193, 21.09], [4.344, 4.661, 13.39], [2.524, 5.907, 15.306], [3.755, 1.946, 16.369], [5.092, 0.77, 19.516], [3.424, 5.036, 16.592], [4.968, 2.694, 11.399], [7.296, 1.779, 11.344]]}, "structure_after_r2SCAN": {"cell_angstrom": [10.5, 10.5, 30.0], "elements": "O Si O O Si O O O Si O O O Si Si O O Si O O Si Si Si O O O O O O O Si Si O O Si O Si Si O Si O O O O O O O Si O O Si O Si O Si O Si O O O Si O O O Si O O Si Si O O O O O O Hf O O Hf O Hf O Hf O O Hf O O O O O O Hf O O Hf Hf O O Hf O Hf O O O O O O Hf Hf Hf O Hf O Hf Hf O Hf O O O O Hf O O O Hf Hf O O Hf O O O Hf O O Hf O O O Hf O O O O Al O Al Ho O O O O O Al O O O Al Ho O O O Ho Ho Ho O O O Al Ho Al O O", "tags": "111010011110011110000000011011011100110100001000111110100110100100001011222122221211212122112121111122112111112221121122112212211222121112221221111111111111111111111111111111", "positions_angstrom": [[1.231, 7.381, 13.351], [1.677, 7.154, 14.935], [5.96, 6.145, 9.238], [5.727, 4.44, 7.427], [4.572, 8.915, 11.454], [9.86, 3.636, 6.027], [4.069, 10.345, 7.765], [9.305, 6.161, 11.65], [10.487, 10.49, 11.239], [6.735, 3.781, 9.768], [6.926, 3.153, 13.394], [3.89, 1.062, 5.423], [5.192, 7.603, 6.211], [6.159, 2.382, 10.337], [0.695, 4.963, 10.23], [3.161, 5.86, 9.353], [1.554, 6.168, 9.484], [2.062, 2.992, 5.776], [9.553, 6.292, 6.185], [6.739, 4.906, 8.584], [4.602, 10.347, 6.22], [10.162, 10.208, 6.653], [0.714, 2.523, 7.963], [4.682, 3.587, 5.339], [3.867, 2.398, 7.682], [0.141, 6.963, 15.538], [1.05, 9.588, 12.008], [0.279, 1.008, 5.855], [9.027, 2.241, 9.579], [8.495, 8.641, 9.5], [3.622, 2.554, 6.062], [1.422, 7.406, 10.571], [2.577, 2.002, 12.496], [7.844, 6.838, 11.885], [6.201, 0.14, 6.388], [4.479, 6.776, 9.055], [1.765, 8.122, 12.019], [0.696, 1.055, 10.241], [4.22, 1.172, 8.707], [3.187, 1.391, 9.896], [7.399, 4.626, 5.451], [4.439, 8.884, 5.513], [8.222, 4.952, 7.898], [5.248, 6.187, 5.416], [5.752, 1.352, 9.176], [1.017, 6.368, 7.892], [5.783, 4.693, 5.834], [9.318, 7.638, 8.52], [3.341, 8.254, 12.285], [10.262, 4.877, 11.576], [4.319, 0.02, 11.574], [3.651, 1.506, 11.467], [7.428, 0.033, 14.263], [8.778, 4.847, 6.351], [9.425, 9.541, 10.473], [7.301, 9.563, 6.89], [8.658, 9.953, 6.112], [0.47, 4.658, 12.983], [6.004, 8.761, 12.128], [10.303, 7.266, 7.276], [5.02, 1.319, 14.651], [10.142, 0.188, 8.207], [4.367, 7.405, 7.581], [8.783, 2.131, 11.196], [7.586, 9.566, 8.493], [0.325, 8.695, 6.622], [10.347, 1.604, 8.974], [0.586, 2.57, 6.348], [9.172, 3.611, 11.71], [6.732, 8.081, 6.488], [7.672, 7.703, 10.523], [4.5, 8.109, 10.032], [8.973, 9.173, 22.13], [5.474, 6.45, 22.33], [1.974, 7.924, 23.716], [8.244, 7.78, 16.195], [3.715, 1.528, 24.139], [10.72, 0.088, 22.609], [5.467, 3.921, 22.133], [10.72, 5.337, 22.616], [2.39, 8.393, 15.692], [5.476, 7.924, 23.72], [3.474, 0.128, 20.502], [0.949, 8.556, 18.434], [7.221, 0.086, 22.617], [1.661, 0.904, 18.449], [7.219, 1.526, 24.144], [6.119, 7.946, 19.668], [10.724, 9.219, 24.083], [1.971, 6.45, 22.328], [8.237, 7.833, 13.251], [9.115, 1.013, 19.656], [1.97, 1.2, 22.324], [3.272, 5.704, 17.741], [8.968, 2.673, 23.72], [9.899, 7.623, 17.62], [0.348, 5.741, 17.961], [3.122, 3.375, 15.815], [7.902, 8.464, 20.12], [2.952, 7.354, 19.841], [1.968, 2.672, 23.717], [7.227, 9.22, 24.093], [10.685, 3.158, 15.351], [6.237, 10.189, 17.284], [3.723, 6.78, 24.139], [7.362, 0.034, 20.411], [2.98, 0.494, 15.977], [6.508, 6.636, 15.812], [1.605, 9.979, 16.949], [5.473, 3.777, 20.114], [10.72, 1.525, 24.14], [3.721, 5.337, 22.614], [8.972, 6.45, 22.329], [1.869, 5.524, 19.27], [2.251, 9.183, 19.848], [8.97, 1.203, 22.327], [2.113, 1.94, 20.064], [9.827, 2.857, 19.797], [3.726, 9.222, 24.091], [10.725, 6.778, 24.144], [1.767, 3.57, 18.955], [8.993, 4.78, 19.773], [5.479, 9.171, 22.134], [5.471, 1.199, 22.33], [6.794, 2.44, 19.182], [8.974, 7.924, 23.717], [7.22, 5.335, 22.618], [0.255, 5.447, 20.55], [3.942, 5.173, 20.383], [3.72, 0.086, 22.614], [7.211, 3.968, 24.094], [1.977, 9.171, 22.13], [8.806, 9.348, 18.604], [5.468, 2.674, 23.719], [5.765, 4.91, 18.463], [0.335, 0.209, 20.498], [4.741, 6.663, 18.972], [8.962, 3.923, 22.136], [7.225, 6.776, 24.145], [1.968, 3.921, 22.134], [6.683, 3.382, 17.282], [10.713, 3.968, 24.09], [3.716, 3.971, 24.091], [8.512, 4.229, 17.828], [5.865, 8.126, 14.714], [5.77, 4.347, 12.815], [4.041, 2.405, 19.919], [9.099, 7.112, 14.731], [8.263, -0.078, 16.498], [5.284, 7.368, 17.131], [3.468, 9.467, 18.157], [9.584, 1.048, 12.123], [8.811, 6.878, 19.209], [8.199, 5.609, 14.823], [6.65, 1.673, 14.365], [5.544, 4.843, 15.922], [7.629, 2.335, 15.735], [5.063, 2.155, 17.331], [6.861, 9.04, 13.571], [4.586, 9.324, 16.2], [9.299, 1.359, 17.74], [10.282, 9.527, 16.295], [6.714, 5.755, 12.242], [9.036, 3.722, 14.226], [10.543, 3.223, 17.451], [2.301, 3.723, 13.797], [7.197, 5.031, 20.574], [4.167, 4.555, 13.245], [2.575, 5.826, 15.069], [4.019, 1.892, 15.938], [5.322, 0.593, 19.049], [3.705, 4.985, 16.196], [4.915, 2.646, 11.347], [7.264, 1.661, 11.261]]}, "notes_on_the_results": {"known_limit": "Where our DFT code holds a lanthanide's 4f shell in the core, it uses pslibrary's PAW files with an added f projector. That projector was set by agreement with VASP, so a repeat in VASP isn't wholly independent. "}, "run_times": ["melt and quench of 2 cells with the learned potential PET-MAD, 64 runs (174 atoms): 2,247 to 5,195 s each on 4 vCPUs (AMD EPYC, Intel Xeon).", "r²SCAN relaxation in our DFT code, 128 runs (174 atoms): 154 to 872 s each on 16 vCPUs (AMD EPYC, Intel Xeon).", "HSE06 single point in our DFT code, 4 runs (174 atoms): 819 to 1,365 s each on 16 vCPUs (AMD EPYC, Intel Xeon)."]}